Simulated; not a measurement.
{"formula": "Cu2C4N2H4SI2", "space_group": "P-1", "property": "relaxed structure and formation energy", "method": {"name": "r²SCAN+rVV10", "program": "dft", "known_error": "On molecular and organic crystals with hydrogen in our tests, none with a Hubbard U, it put 14 formation energies 0.1 eV per atom below their measured enthalpies, and made volumes 5% too small, on average. Its competing phases and elements may have used any of our builds. Put on one zero, their energies agreed within 0.13 meV per atom in nine of ten, but about one magnetic run in fifty ended in another state."}, "notes": ["The values with spin–orbit coupling rest on a further run, with no atom moved. All the others leave it out.", "The hull is built from a list of measured and predicted phases of these elements, in the same method. Most of those were relaxed by a learned potential and then loosely by DFT, which in a few left the potential's cell as it was.", "In our tests the cohesive energies of 22 transition metals missed by 0.4 eV per atom on average, and a compound carries its elements' errors in proportion.", "The formation energy leaves out zero-point energy, which matters with so much hydrogen, and in our tests those of compounds rich in N–H bonds lay 0.06 to 0.19 eV per atom below their measured enthalpies.", "An organic compound can lie far above the hull and still keep, since its bonds change only over high barriers.", "A label such as Cu1 counts that element's sites, in the structure's order.", "The formation energy is relative to fcc Cu, graphite, N₂ molecules, H₂ molecules, orthorhombic S₈ and solid I₂.", "Our list of phases has no other structure of this formula, so none was compared.", "r²SCAN binds monovalent Cu in halides too weakly against divalent Cu and the metal, by 0.3 to 0.5 eV for each Cu atom in our tests against measurement. So it makes the real CuCl, CuBr and CuI unstable, and halides with less Cu too stable.", "r²SCAN+rVV10 puts Cu's and Ag's filled d levels too high, so such a compound's gap is typically 0.6 to 1.1 eV too narrow, and can close."], "values": {"formation_energy_eV_per_atom": -0.077, "energy_above_hull_meV_per_atom": 192, "cohesive_energy_eV_per_atom": 4.35, "band_gap_eV": 1.06, "gap_is_direct": true, "least_direct_gap_eV": 1.06, "density_g_per_cm3": 3.67, "volume_Å3_per_atom": 14.88, "magnetic_order": "none", "formation_energy_with_spin_orbit_eV_per_atom": -0.074, "band_gap_with_spin_orbit_eV": 1.01, "least_direct_gap_with_spin_orbit_eV": 1.01, "dimensions_of_bonding": 1, "is_polar": false, "nearest_neighbours_Å": {"N–H": 1.02, "C–H": 1.08, "C–N": 1.34, "C–S": 1.7, "Cu–N": 2.02, "Cu–S": 2.26, "Cu–I": 2.56}, "neighbours": {"Cu1": "2 S at 2.26 and 2.39 Å, 2 I at 2.56 and 2.59 Å and 1 Cu at 2.63 Å [CuS₂I₂, with angles of 90 to 120°]", "Cu2": "1 N at 2.02 Å, 2 Cu at 2.53 and 2.63 Å and 3 I (1 at 2.66, 1 at 2.67 and 1 at 2.82 Å) [CuNI₃, with angles of 95 to 123°]", "C1": "1 H at 1.08 Å and 2 C at 1.37 and 1.39 Å (C–C–C 117°)", "C2 and C4": "1 H at 1.08 Å, 1 N at 1.34 Å and 1 C at 1.37 to 1.39 Å (N–C–C 118 to 124°)", "C3": "2 N at 1.35 and 1.37 Å (118° apart) and 1 S at 1.70 Å", "N1": "2 C at 1.34 and 1.35 Å (118° apart) and 1 Cu at 2.02 Å", "N2": "1 H at 1.02 Å and 2 C at 1.34 and 1.37 Å (C–N–C 124°)", "H1, H2 and H3": "1 C at 1.08 Å", "H4": "1 N at 1.02 Å, facing 1 I at 2.81 Å (N–H···I 136°)", "S": "1 C at 1.70 Å and 2 Cu at 2.26 and 2.39 Å", "I1": "3 Cu (1 at 2.59, 1 at 2.66 and 1 at 2.67 Å)", "I2": "2 Cu at 2.56 and 2.82 Å (58° apart)"}, "shortest_distances_of_other_pairs_Å": {"Cu–C": 2.93}, "lowest_mixture_of_other_formulas": [{"formula": "NH4I", "space_group": "P4/nmm", "share_of_atoms": 0.4, "formation_energy_eV_per_atom": -0.499, "structure_is_from": "the Materials Project"}, {"formula": "C", "share_of_atoms": 0.267}, {"formula": "Cu3I4", "space_group": "P-43m", "share_of_atoms": 0.117, "formation_energy_eV_per_atom": -0.217, "structure_is_from": "OQMD"}, {"formula": "Cu3S2", "space_group": "P-42_1m", "share_of_atoms": 0.083, "formation_energy_eV_per_atom": -0.267, "structure_is_by_analogy": true}, {"formula": "N2", "space_group": "P4_2/mnm", "share_of_atoms": 0.067, "formation_energy_eV_per_atom": -0.047, "structure_is_from": "the Materials Project"}, {"formula": "CuS", "space_group": "R-3m", "share_of_atoms": 0.067, "formation_energy_eV_per_atom": -0.291, "structure_is_from": "our own calculations"}], "energy_above_that_mixture_meV_per_atom": 192}, "measured": ["Measured at 100 K: a = 7.307 Å, b = 8.004 Å, c = 8.587 Å, α = 97.41°, β = 100.89° and γ = 111.14° (Gallego et al., Inorganic Chemistry, 2011; COD 4327915). The relaxed volume is 0.7% smaller. In the measured cell, the relaxed fractional coordinates put every atom but H within 0.15 Å of its measured place, and every H within 0.23 Å. A measured place of H is often rough, above all where it was found with X-rays, which hardly see H and put it too near the atom that it is bonded to.", "Measured: volume 14.97 Å³/atom (100 K, diffraction)."], "structure": {"cell": {"a": 7.259, "b": 7.898, "c": 8.647, "alpha": 98.1, "beta": 100.81, "gamma": 109.97}, "sites": [["Cu", "2i", 0.0922, 0.2268, 0.0476], ["Cu", "2i", 0.1578, 0.581, 0.1144], ["C", "2i", 0.295, 1.0006, 0.5833], ["C", "2i", 0.3035, 0.8405, 0.622], ["C", "2i", 0.3913, 0.9838, 0.1731], ["C", "2i", 0.4558, 0.1644, 0.6648], ["N", "2i", 0.3887, 0.8258, 0.2181], ["N", "2i", 0.4605, 0.8527, 0.739], ["H", "2i", 0.1724, 0.9996, 0.4898], ["H", "2i", 0.1936, 0.7029, 0.5642], ["H", "2i", 0.464, 0.2941, 0.6327], ["H", "2i", 0.4677, 0.7347, 0.7701], ["S", "2i", 0.2253, 0.9897, 0.009], ["I", "2i", 0.1955, 0.4199, 0.8371], ["I", "2i", 0.2172, 0.3778, 0.3492]], "relaxed_in": "r²SCAN+rVV10", "before_relaxation": {"source": "a measured one from the Crystallography Open Database", "space_group": "P-1", "cell": {"a": 7.307, "b": 8.004, "c": 8.587, "alpha": 97.41, "beta": 100.89, "gamma": 111.14}, "sites": [["Cu", "2i", 0.1077, 0.2205, 0.0465], ["Cu", "2i", 0.1659, 0.5776, 0.121], ["C", "2i", 0.2885, 0.99, 0.5819], ["C", "2i", 0.3016, 0.8352, 0.6207], ["C", "2i", 0.3958, 0.9844, 0.1732], ["C", "2i", 0.4472, 0.1563, 0.6631], ["N", "2i", 0.3976, 0.8304, 0.2189], ["N", "2i", 0.4594, 0.8509, 0.7384], ["H", "2i", 0.1759, 0.9854, 0.5026], ["H", "2i", 0.2007, 0.718, 0.5656], ["H", "2i", 0.4445, 0.2655, 0.6327], ["H", "2i", 0.4705, 0.7499, 0.76], ["S", "2i", 0.2291, 0.9849, 0.0064], ["I", "2i", 0.1859, 0.4216, 0.8358], ["I", "2i", 0.2245, 0.3766, 0.347]]}}, "notes_on_the_results": {"notes": ["DFT reaches this structure both by itself and after a learned potential has taken the relaxation's first steps. No distortion of lower symmetry was looked for, except any that an order of spins or orbitals brings, so the crystal may be unstable against one.", "Through its 2 S and 2 I, Cu1 shares edges with 2 Cu, and a corner with 1 Cu (Cu–I–Cu 70°). Through its 1 N and 3 I, Cu2 shares edges with 2 Cu, and a corner with 1 Cu (Cu–I–Cu 70°). That count leaves out C.", "The strongest bonds, judged by their lengths, form chains, and the shortest contact between those is H–H at 2.54 Å. Between atoms other than H it is C–C at 3.29 Å.", "The CuS in the mixture lies 8 meV per atom below a measured form, which is in space group P6_3/mmc (COD 9009723).", "No moments survive from a start with parallel spins.", "The band gap is direct, at Γ. The valence bands are as high at a point near k = (0.08, 0.18, −0.11), to within 0.01 eV. Here k is in the reciprocal axes of the conventional cell."]}, "run_times": {"relaxation_and_ground_state": ["The learned potential PET-MAD, first guess at the structure, which DFT may not use (30 atoms): 23 s on 4 vCPUs (AMD EPYC).", "r²SCAN+rVV10 single point, 3 runs (30 atoms): from 7 s (18 k-points) to 17 s (36 k-points, spin-polarised) on 16 vCPUs (AMD EPYC), summing to 41 s.", "r²SCAN+rVV10 relaxation, 5 runs (30 atoms): from 14 s (36 k-points, 2 steps) to 34 s (3×3×3 k-mesh, 12 steps) on 16 vCPUs (AMD EPYC), summing to 2.0 min.", "r²SCAN+rVV10 single point with band energies, 2 runs (30 atoms, 36 k-points): 14 s (bands at 22 k-points) and 27 s (bands at 116 k-points) on 16 vCPUs (AMD EPYC).", "r²SCAN+rVV10+SOC single point with band energies (30 atoms, 18 k-points, bands at 15 k-points): 28 s on 16 vCPUs (AMD EPYC).", "Together these used 63 vCPU-minutes."]}}